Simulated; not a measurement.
{"formula": "Rh4Sn3Ge", "space_group": "Pm", "property": "relaxed structure and formation energy", "method": {"name": "r²SCAN", "program": "dft", "known_error": "On alloys and other crystals with few anions or none in our tests, it missed measured formation enthalpies by 0.05 eV per atom and volumes by 1.5% on average. Its competing phases and elements may have used any of our builds. Put on one zero, their energies agreed within 0.13 meV per atom in nine of ten, but about one magnetic run in fifty ended in another state."}, "notes": ["A learned potential took the relaxation's first steps, and DFT finished it. No distortion of lower symmetry was looked for, except any that an order of spins or orbitals brings, so the crystal may be unstable against one.", "The values with spin–orbit coupling rest on a further run, with no atom moved. All the others leave it out.", "The hull is built from a list of measured and predicted phases of these elements, in the same method. Most of those were relaxed by a learned potential and then loosely by DFT, which in a few left the potential's cell as it was.", "In our tests the cohesive energies of 22 transition metals missed by 0.4 eV per atom on average, and a compound carries its elements' errors in proportion.", "The states at the Fermi level are averaged over about 0.1 eV.", "A label such as Rh1 counts that element's sites, in the structure's order.", "The formation energy is relative to fcc Rh, grey Sn and diamond Ge.", "Our list of phases has no other structure of this formula, so none was compared.", "r²SCAN puts grey tin, the reference for Sn, about 0.1 eV per atom too far below white tin, the metal (against the real difference in Mehl et al., arXiv:2010.07168). So a metal's formation energy can be about 0.1 eV too high for each Sn atom, as our fit to measured intermetallics also finds, with a wide scatter. That changes its energy above the hull only where elemental Sn is a competing phase."], "structure": {"cell": {"a": 5.788, "b": 3.796, "c": 6.531, "beta": 90.19}, "sites": [["Rh", "1a", 0, 0, 0], ["Rh", "1a", 0.4799, 0, 0.9413], ["Rh", "1b", 0.0094, 0.5, 0.4647], ["Rh", "1b", 0.4924, 0.5, 0.5366], ["Sn", "1a", 0.2896, 0, 0.3161], ["Sn", "1a", 0.7851, 0, 0.6464], ["Sn", "1b", 0.7094, 0.5, 0.1533], ["Ge", "1b", 0.2097, 0.5, 0.8239]], "relaxed_in": "r²SCAN", "before_relaxation": {"source": "a calculated one from the Open Quantum Materials Database", "space_group": "Pm", "cell": {"a": 5.844, "b": 3.829, "c": 6.574, "beta": 90.31}, "sites": [["Rh", "1a", 0, 0, 0], ["Rh", "1a", 0.4782, 0, 0.9354], ["Rh", "1b", 0.0102, 0.5, 0.4574], ["Rh", "1b", 0.4944, 0.5, 0.5354], ["Sn", "1a", 0.293, 0, 0.3136], ["Sn", "1a", 0.7884, 0, 0.6445], ["Sn", "1b", 0.7075, 0.5, 0.1493], ["Ge", "1b", 0.2072, 0.5, 0.8199]]}}, "values": {"formation_energy_eV_per_atom": -0.48, "energy_above_hull_meV_per_atom": 40, "cohesive_energy_eV_per_atom": 4.91, "band_gap_eV": 0.0, "states_at_fermi_level_per_eV_per_atom": 0.39, "unenhanced_sommerfeld_coefficient_mJ_per_K2_per_mol_of_atoms": 0.91, "density_g_per_cm3": 9.73, "volume_Å3_per_atom": 17.94, "magnetic_order": "none", "formation_energy_with_spin_orbit_eV_per_atom": -0.476, "band_gap_with_spin_orbit_eV": 0.0, "states_at_fermi_level_with_spin_orbit_per_eV_per_atom": 0.39, "dimensions_of_bonding": 3, "is_polar": true, "nearest_neighbours_Å": {"Rh–Ge": 2.49, "Rh–Sn": 2.59}, "neighbours": {"Rh1 and Rh2": "2 Ge at 2.53 to 2.57 Å, 4 Sn at 2.62 to 2.73 Å and 2 Rh at 2.81 to 3.03 Å", "Rh3": "5 Sn (2 at 2.59, 1 at 2.67 and 2 at 2.68 Å), 1 Ge at 2.61 Å and 2 Rh at 2.83 and 3.03 Å", "Rh4": "1 Ge at 2.49 Å, 5 Sn (2 at 2.64, 2 at 2.65 and 1 at 2.80 Å) and 2 Rh at 2.83 and 3.03 Å", "Sn1": "6 Rh (3 at 2.65, 2 at 2.68 and 1 at 2.69 Å) and 2 Sn at 3.26 Å", "Sn2": "6 Rh (2 at 2.59, 2 at 2.62 and 2 at 2.64 Å) [distorted trigonal prism]", "Sn3": "6 Rh at 2.67 to 2.80 Å and 2 Sn at 3.26 Å", "Ge": "6 Rh at 2.49 to 2.61 Å [distorted trigonal prism]"}, "shortest_distances_of_other_pairs_Å": {"Sn–Ge": 3.31, "Ge–Ge": 3.8}, "lowest_mixture_of_other_formulas": [{"formula": "RhSn", "space_group": "Pnma", "share_of_atoms": 0.5, "formation_energy_eV_per_atom": -0.488, "structure_is_by_analogy": true}, {"formula": "Rh2SnGe", "space_group": "P2_1/c", "share_of_atoms": 0.5, "formation_energy_eV_per_atom": -0.553, "structure_is_from": "Alexandria"}], "energy_above_that_mixture_meV_per_atom": 40}, "notes_on_the_results": {"notes": ["The RhSn in the mixture lies 27 meV per atom below a measured form, which is in space group P2_13 (COD 1538742).", "No lower state came from starting with parallel spins."]}, "run_times": {"relaxation_and_ground_state": ["The learned potential PET-MAD, first guess at the structure, which DFT may not use (8 atoms): 14 s on 4 vCPUs (AMD EPYC).", "r²SCAN single point, 4 runs (8 atoms): from 15 s (216 k-points, light settings) to 31 s (216 k-points, spin-polarised, light settings) on 4 vCPUs (AMD EPYC), summing to 88 s.", "r²SCAN single point (8 atoms, 616 k-points): 13 s on 16 vCPUs (AMD EPYC).", "r²SCAN relaxation, 2 runs (8 atoms): 16 s (280 k-points, 7 steps) and 24 s (616 k-points, 5 steps) on 16 vCPUs (AMD EPYC).", "r²SCAN single point with band energies (8 atoms, 320 k-points, bands at 395 k-points): 20 s on 16 vCPUs (AMD EPYC).", "r²SCAN single point with density of states (8 atoms, 144 k-points, 1,152-point k-mesh for the density of states): 17 s on 16 vCPUs (AMD EPYC).", "r²SCAN+SOC single point with density of states (8 atoms, 144 k-points, 1,152-point k-mesh for the density of states): 52 s on 16 vCPUs (AMD EPYC).", "Together these used 45 vCPU-minutes."]}}